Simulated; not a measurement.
{"material": "amorphous Ge₄₂Te₃₀S₂₈", "family": "selector and phase-change alloys", "design": {"base": "Ge", "second": "Te", "second_percent": 30, "third": "S", "third_percent": 28, "fourth": null, "fourth_percent": 0}, "nominal_atomic_percent": {"Ge": 42.0, "S": 28.0, "Te": 30.0}, "method": "One cell of this glass, which learned potentials quenched from the melt and DFT then relaxed. One cell's values scatter about the glass's. The melts were cooled under a load, which was chosen to bring six trial glasses near their measured densities. So fast a quench leaves more disorder than a real glass has, and the composition may really crystallise or unmix. VASP then calculated the cells in r²SCAN+rVV10 at one k-point, without spin. A cell counts as relaxed if no force is over 0.15 eV/Å. A learned potential proposes how the ions follow a strain or a field, and directions in which it slides are pinned. That can leave one cell's modulus a fifth too high. The moduli are Voigt's averages, an upper bound. Neighbours are counted within 0.4 Å of the sum of their covalent radii but not across four-membered rings, and their means are over the atoms. The mean bond length averages each kind of bond's median. The formation energy is from the elements' crystals and molecules, whose runs had their own cutoff and k-meshes, with no correction. The electrons' responses are plain r²SCAN's. The spectrum is of independent electrons on a finer mesh, with the empty bands raised by HSE06's shift. Tauc's line is fitted where α is 100,000 to 400,000 per cm. The index is at 1550 nm, from that spectrum alone. The index leaves out the defects' absorption, below the Tauc gap or under 0.25 eV in r²SCAN. A nearly gapless cell's index can be a fifth from the others'.", "check_against_measurements": {"summary": "Against measurements on chalcogenide films and glasses, this method's mean error, and its root-mean-square error in a change, were: density 3% low and 4% (32 cases, and 1 with no value); Young's modulus 14% low and 20% (32 cases); index 7% high and 11% (18 cases); dielectric constant κ 4% high and 24% (8 cases, and 2 with no value); Tauc gap 22% low and 29% (27 cases). Over amorphous materials of all sorts, they were 1% high and 2% for 50 bond lengths, and 1% high and 13% for 53 coordination numbers. Between like materials the Tauc gap did no better than predicting no change. There were too few cases to judge dielectric constant κ. No formation energy or thermal conductivity was compared.", "properties": {"density": {"bar": "met", "least_change_taken_as_resolved": "10%"}, "Young's modulus": {"bar": "missed, with an error in a change of 20%, against a bar of 13% and 44% for predicting no change", "least_change_taken_as_resolved": "22%"}, "refractive index": {"bar": "missed, with an error in a change of 11%, against a bar of 3.5% and 22% for predicting no change", "least_change_taken_as_resolved": "13%"}, "mean bond length": {"bar": "missed, with an error in a change of 2.7% among films, against a bar of 2% and 22% for predicting no change", "least_change_taken_as_resolved": "4%"}, "mean coordination number": {"bar": "missed, with an error in a change of 13% (15% among films), against a bar of 10% and 69% for predicting no change", "least_change_taken_as_resolved": "17%"}}, "failed": {"Tauc gap, between like materials": "an error in a change of 29%, against a bar of 9% and 24% for predicting no change"}}, "atoms_in_the_cell": {"Ge": 42, "S": 28, "Te": 30}, "density_g_per_cm3": 4.481, "youngs_modulus_gpa": 23.525, "mean_coordination": 2.8, "mean_bond_length_angstrom": 2.512, "formation_energy_ev_per_atom": -0.07, "static_dielectric_constant": 19.231, "refractive_index": 3.635, "tauc_gap_ev": 0.674, "bulk_modulus_gpa": 17.106, "shear_modulus_gpa": 9.256, "electronic_dielectric_constant": 10.836, "hse06_gap_between_levels_at_gamma_ev": 0.917, "failures": [], "structure_from_the_learned_potential": {"cubic_cell_side_angstrom": 14.156, "positions_angstrom": {"Ge": [[7.827, 13.404, 8.213], [11.295, 12.0, 1.291], [2.057, 3.83, 7.619], [13.972, 1.664, 4.409], [6.125, 1.494, 2.893], [11.054, 5.29, 11.668], [5.44, 8.278, 12.496], [7.574, 6.786, 7.729], [13.971, 12.765, 2.769], [14.082, 3.895, 0.874], [11.38, 2.076, 11.62], [6.508, 5.229, 14.069], [12.803, 9.2, 6.577], [9.286, 6.974, 10.796], [10.3, 9.005, 7.807], [3.223, 8.504, 0.538], [4.175, 9.533, 3.937], [12.921, 7.898, 2.997], [2.185, 9.745, 9.446], [4.844, 12.546, 2.371], [10.342, 12.111, 6.648], [4.54, 6.145, 9.71], [13.438, 8.025, 10.504], [10.139, 14.004, 12.198], [13.536, 12.689, 6.437], [3.333, 12.803, 11.15], [7.736, 13.403, 0.575], [4.408, 7.077, 7.195], [5.463, 1.17, 10.288], [0.635, 12.224, 13.256], [12.948, 0.499, 7.808], [8.73, 5.1, 1.534], [5.172, 3.697, 6.472], [13.694, 4.481, 9.239], [12.009, 4.65, 2.079], [11.114, 11.854, 9.116], [13.094, 1.416, 0.832], [0.501, 0.584, 10.925], [6.474, 2.114, 12.545], [9.607, 4.748, 4.638], [1.647, 6.502, 3.768], [6.517, 10.387, 6.664]], "S": [[3.485, 5.227, 6.061], [5.276, 9.533, 0.146], [8.541, 6.357, 3.413], [7.29, 4.193, 12.171], [14.0, 10.888, 7.668], [11.365, 0.128, 9.257], [2.742, 4.734, 9.623], [5.969, 12.497, 7.447], [0.816, 9.393, 11.301], [13.657, 2.261, 11.985], [8.393, 1.069, 13.494], [0.733, 1.074, 8.765], [9.104, 13.967, 6.439], [8.821, 11.937, 9.607], [2.581, 0.732, 11.655], [11.951, 12.12, 5.004], [2.428, 12.067, 9.276], [4.411, 0.232, 3.585], [11.449, 14.096, 0.085], [10.87, 3.684, 13.244], [5.513, 13.11, 11.046], [12.494, 0.644, 3.033], [10.155, 3.387, 2.496], [2.729, 11.498, 12.881], [13.652, 12.838, 11.429], [5.526, 13.081, 0.302], [6.317, 7.143, 5.914], [7.612, 1.146, 9.331]], "Te": [[10.686, 8.847, 2.128], [1.393, 3.2, 3.05], [2.657, 11.105, 2.443], [12.344, 5.749, 4.445], [1.251, 14.144, 0.817], [3.848, 1.708, 7.266], [6.593, 4.469, 8.577], [6.534, 3.675, 4.256], [9.141, 10.066, 5.562], [10.873, 6.559, 0.496], [11.098, 8.964, 11.109], [0.447, 6.829, 1.308], [4.156, 7.184, 2.807], [7.965, 7.729, 13.036], [12.475, 2.592, 6.32], [3.286, 9.383, 6.421], [1.342, 13.714, 5.027], [7.799, 9.069, 9.03], [13.248, 10.471, 0.155], [10.052, 6.388, 7.235], [10.982, 3.659, 9.507], [3.886, 6.255, 13.019], [5.189, 2.691, 0.694], [6.402, 10.863, 3.615], [4.769, 9.527, 10.338], [8.261, 14.139, 2.986], [0.512, 9.128, 4.433], [14.006, 7.178, 8.08], [9.088, 11.387, 13.906], [13.731, 5.734, 11.741]]}}, "structure_relaxed_by_dft": {"cubic_cell_side_angstrom": 14.23, "positions_angstrom": {"Ge": [[7.946, 13.466, 8.35], [11.428, 12.066, 1.219], [1.967, 3.966, 7.588], [14.069, 1.673, 4.427], [6.061, 1.553, 2.869], [11.053, 5.301, 11.739], [5.494, 8.326, 12.614], [7.594, 6.798, 7.689], [13.833, 12.927, 2.775], [0.06, 4.023, 0.926], [11.431, 2.067, 11.671], [6.49, 5.288, 14.172], [12.834, 9.254, 6.576], [9.359, 7.069, 10.829], [10.33, 9.035, 7.837], [3.239, 8.565, 0.605], [4.22, 9.595, 3.978], [13.006, 8.006, 3.066], [2.351, 9.708, 9.526], [4.904, 12.587, 2.367], [10.439, 12.211, 6.712], [4.417, 6.221, 9.808], [13.547, 8.052, 10.62], [10.182, 14.042, 12.207], [13.624, 12.708, 6.472], [3.377, 12.854, 11.24], [7.781, 13.514, 0.543], [4.398, 7.15, 7.245], [5.506, 1.161, 10.31], [0.677, 12.268, 13.336], [13.052, 0.442, 7.859], [8.831, 5.056, 1.465], [5.128, 3.762, 6.481], [13.706, 4.524, 9.282], [12.121, 4.644, 2.1], [11.234, 11.841, 9.188], [13.136, 1.48, 0.746], [0.51, 0.563, 10.984], [6.463, 2.149, 12.553], [9.688, 4.813, 4.614], [1.646, 6.498, 3.862], [6.55, 10.464, 6.718]], "S": [[3.45, 5.307, 6.082], [5.341, 9.519, 0.239], [8.624, 6.378, 3.325], [7.255, 4.24, 12.236], [14.039, 10.912, 7.745], [11.497, 0.071, 9.34], [2.666, 4.76, 9.649], [6.078, 12.552, 7.579], [0.963, 9.31, 11.396], [13.728, 2.256, 12.027], [8.42, 1.052, 13.46], [0.777, 1.004, 8.812], [9.177, 14.066, 6.553], [8.935, 11.963, 9.71], [2.592, 0.709, 11.726], [12.026, 12.191, 5.017], [2.523, 12.055, 9.363], [4.411, 0.212, 3.576], [11.484, 14.173, 0.04], [10.877, 3.651, 13.284], [5.562, 13.218, 11.18], [12.534, 0.756, 3.022], [10.272, 3.375, 2.479], [2.785, 11.558, 12.984], [13.749, 12.88, 11.501], [5.577, 13.162, 0.281], [6.296, 7.155, 5.896], [7.725, 1.12, 9.504]], "Te": [[10.77, 8.875, 2.039], [1.475, 3.211, 3.126], [2.688, 11.154, 2.472], [12.42, 5.804, 4.461], [1.192, 14.213, 0.824], [3.668, 1.796, 7.134], [6.484, 4.566, 8.688], [6.452, 3.782, 4.207], [9.203, 10.174, 5.615], [11.03, 6.582, 0.472], [11.199, 9.028, 11.284], [0.467, 6.878, 1.367], [4.165, 7.198, 2.849], [8.022, 7.706, 13.097], [12.516, 2.515, 6.35], [3.281, 9.491, 6.468], [1.323, 13.726, 4.964], [7.853, 9.068, 9.033], [13.368, 10.468, 0.087], [10.079, 6.427, 7.145], [10.974, 3.671, 9.556], [3.866, 6.316, 13.059], [5.11, 2.651, 0.647], [6.475, 10.921, 3.633], [4.914, 9.727, 10.534], [8.244, 0.111, 2.947], [0.625, 9.136, 4.503], [13.993, 7.201, 8.156], [9.121, 11.424, 14.049], [13.754, 5.728, 11.829]]}}, "run_times": ["melt and quench on a learned NEP in LAMMPS, and an anneal on PET-MAD-S 1.6, 6 runs (100 atoms): 1,074 to 1,217 s each on 4 vCPUs (AMD EPYC).", "r²SCAN+rVV10 relaxation in VASP, 6 runs (100 atoms): 361 to 3,372 s each on 16 vCPUs (AMD EPYC, Intel Xeon).", "r²SCAN response to a field in VASP, 3 runs (100 atoms): 2,629 to 3,681 s each on 16 vCPUs (AMD EPYC).", "r²SCAN+rVV10 force constants in VASP, 3 runs (100 atoms): 558 to 911 s each on 16 vCPUs (AMD EPYC, Intel Xeon).", "r²SCAN+rVV10 elastic constants in VASP, 6 runs (100 atoms): 747 to 1,100 s each on 16 vCPUs (AMD EPYC, Intel Xeon).", "HSE06 levels in VASP, 4 runs (100 atoms): 174 to 421 s each on 16 vCPUs (AMD EPYC).", "r²SCAN optical spectrum in VASP, 4 runs (100 atoms): 518 to 599 s each on 16 vCPUs (AMD EPYC).", "r²SCAN response to a field in VASP, with no result: 142 s on 16 vCPUs (AMD EPYC)."]}